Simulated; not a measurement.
{"formula": "Ba2Sr6Mg", "space_group": "Immm", "property": "magnetic ground state among collinear orders", "method": {"name": "r²SCAN", "program": "dft", "known_error": "On metals with no moment on V to Ni or in an f shell in our tests, it told rightly whether a magnet has a net moment or is an antiferromagnet in 4 of 7, gave moments to 7 of 18 that have no magnetic order, and made weak magnets' moments several times too large. Its competing phases and elements may have used any of our builds. Put on one zero, their energies agreed within 0.13 meV per atom in nine of ten, but about one magnetic run in fifty ended in another state."}, "notes": ["The moments are spins alone, and a site's is that within a sphere whose radius is about 0.4 of its atom's shortest bond.", "A label such as Sr2 counts that element's sites, in the structure's order."], "caution": "Some of these results are doubtful; see the notes after them.", "values": {"magnetic_order": "antiferromagnetic", "kind_of_order_is_decided_in_this_method": true, "net_moment_μB_per_formula_unit": 0.0}, "structure": {"cell": {"a": 4.35, "b": 12.56, "c": 18.48}, "sites": [["Ba", "4i", 0, 0, 0.3685], ["Sr", "4g", 0, 0.2446, 0], ["Sr", "8l", 0, 0.3459, 0.3205], ["Mg", "2b", 0, 0.5, 0.5]], "relaxed_in": "r²SCAN", "starting_structure": "a calculated one from the Alexandria database"}, "ground_state": {"method": "r²SCAN", "program": "dft", "energy_above_hull_meV_per_atom": 84}, "notes_on_the_results": {"notes": ["By their coarse meshes of k-points, the list's energies can be several meV off.", "Spins are parallel out to 8.70 Å, and opposed in all of the Mg–Mg pairs at 11.38 Å and in none at 12.56 Å. The spins form alternating (001) layers, 9.2 Å apart. DFT often gives a metal weak moments that the real one lacks, so this one's may not be real.", "This is the lowest state found from six collinear starts. The list's distances and energies, per Mg, are from rougher runs with fewer k-points, on the structure relaxed from parallel spins. With the two compared states relaxed and with the full k-points, this state lies 38 meV per Mg below parallel spins."]}}